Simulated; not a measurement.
{"formula": "AuGaSn2", "space_group": "R3m", "property": "orbital make-up of the electronic states", "method": {"name": "r²SCAN, with Löwdin's projections of the states", "program": "our DFT code", "known_error": "In our tests on 61 crystals, our DFT code and VASP agreed within 0.05 eV on a centre and 1 point on a share nine times in ten, but another choice of orbitals often changes a share by 10 to 60% of itself, and typically moves a centre by 0.1 eV, or by 0.3 for an early metal's d and 0.7 for a metal's p."}, "notes": ["Our DFT code projects the states on free atoms' orbitals, made orthogonal by Löwdin's method, and our own script averages over energy, so counts and shares are approximate.", "A shell's centre is the mean energy of the middle 80% of its filled states, over all its element's atoms, and its marks are the means around their 10% and 90% points. Its count includes its share of the bonds, so a formally empty shell has one too.", "Energies are from the Fermi level, and states are counted down to −12 eV, or −17 for Ga 4s, Ga 4p, Sn 5s and Sn 5p. A shell may have gaps between its marks, so its centre is a mean and needn't be a level. Weight in a distant band can pull a mark far out, and the centre too.", "Densities of states are of both spins, and are converged to about 5%, except beside narrow peaks and in dips. Those at the Fermi level are averaged over about 0.1 eV, so beside a steep edge they take in its tail.", "The rest of the states lies in shells that aren't named, such as most elements' outer s, or in no orbital, as between the atoms. Most metals' empty p shells aren't projected on, so their neighbours' counts and shares take in part of that weight.", "These states are calculated without spin–orbit coupling, which would split Au 5d and Sn 5p.", "The remaining notes are on the crystal's structure and ground state.", "r²SCAN puts grey tin, the reference for Sn, about 0.1 eV per atom too far below white tin, the metal (against the real difference in Mehl et al., arXiv:2010.07168). So a metal's formation energy can be about 0.1 eV too high for each Sn atom, as our fit to measured intermetallics also finds, with a wide scatter. That changes its energy above the hull only where elemental Sn is a competing phase."], "values": {"filled_shells": {"Au 5d": {"electrons_per_atom": 9.6, "centre_eV": -5.05, "lower_mark_eV": -6.3, "upper_mark_eV": -3.7}, "Ga 4s": {"electrons_per_atom": 1.4, "centre_eV": -5.61, "lower_mark_eV": -9.8, "upper_mark_eV": -1.5}, "Ga 4p": {"electrons_per_atom": 1.9, "centre_eV": -3.92, "lower_mark_eV": -9.2, "upper_mark_eV": -0.5}, "Sn 5s": {"electrons_per_atom": 1.5, "centre_eV": -6.95, "lower_mark_eV": -10.0, "upper_mark_eV": -1.8}, "Sn 5p": {"electrons_per_atom": 2.5, "centre_eV": -3.43, "lower_mark_eV": -7.6, "upper_mark_eV": -0.6}}, "states_at_the_fermi_level_per_eV_per_atom": 0.41, "mean_states_per_eV_per_atom_in_ranges_from_the_fermi_level": {"−1.5 to 0 eV": 0.43, "−0.3 to 0 eV": 0.41, "0 to 0.3 eV": 0.39, "0 to 1.5 eV": 0.37}, "shares_at_the_fermi_level_percent": {"Sn 5p": 50, "Ga 4p": 20, "Sn 5s": 10, "Au 5d": 6, "Ga 4s": 6, "the rest": 8}, "states_at_the_fermi_level_per_eV_per_atom_of_its_element": {"Au 5d": 0.099, "Ga 4s": 0.096, "Ga 4p": 0.33, "Sn 5s": 0.083, "Sn 5p": 0.41}}, "structure": {"cell": {"a": 4.305, "c": 17.878}, "sites": [["Au", "3a", 0, 0, 0], ["Ga", "3a", 0, 0, 0.1598], ["Sn", "3a", 0, 0, 0.409], ["Sn", "3a", 0, 0, 0.5863]], "relaxed_in": "r²SCAN", "starting_structure": "a calculated one from the Alexandria database"}, "ground_state": {"method": "r²SCAN", "program": "our DFT code", "energy_above_hull_meV_per_atom": 141, "magnetic_order": "none"}, "notes_on_the_results": {"notes": ["Within 1.5 eV of the Fermi level the density of states, per eV and atom and averaged over about 0.1 eV, is highest (0.48) at +1.05 eV. Within 1.5 eV of the Fermi level it is lowest (0.29) at +0.60 eV."]}, "run_times": {"this_property": ["Our DFT code, r²SCAN single point with density of states (4 atoms, 10×10×10 k-mesh, 18×18×18 k-mesh for the density of states): 46 s on 16 vCPUs (Intel Xeon)."]}}